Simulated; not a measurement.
{"series": "Li on C's site in different crystals, at a charge of +3, as a scatterer of heat", "what_changes": "the host, in order of its own conductivity", "about": "These values are gathered from the members' own records, and the series may have further members that aren't given here. A pair of members is compared in the methods that have both. The methods disagree on it if two put it in opposite orders, each by more than any stated margin, and it's otherwise too close to tell if one is within that margin. Signs are counted likewise. A percentage is null where the mean size is within the margin. Agreement between methods doesn't show that they're right.", "quantities": [{"quantity": "the thermal resistivity that 1e20 defects per cm³ add at 300 K, in m K/kW", "methods_and_checks": ["Each value is from VASP's force constants in that method, our T-matrix for one defect, and phono3py's Boltzmann equation, with our own sum over the three lowest branches. HSE06 and PBEsol take part of their force constants from r²SCAN, so the three aren't independent. Scattering by free carriers is left out, and for dopants that give them the measured added resistivity is typically four times r²SCAN's. For other impurities r²SCAN's is typically off by a factor of 1.6, either way. Both missed our pass mark of 1.5. Defects nearly always lower the conductivity, so the tally of signs says little here."], "members": [{"member": "4H-SiC", "note": "It's at 2a (0, 0, 0.1874). In r²SCAN the guest has moved 1.7 Å off the site of the C that it replaces, so it isn't a plain substitution, and is more like an interstitial beside a vacancy.", "r²SCAN": 4.02, "HSE06": 3.99, "PBEsol": 4.46}, {"member": "3C-SiC", "note": "In r²SCAN the guest has moved 1.7 Å off the site of the C that it replaces, so it isn't a plain substitution, and is more like an interstitial beside a vacancy.", "r²SCAN": 3.13, "HSE06": 3.24, "PBEsol": 3.6}], "agreement": {"all methods": {"on_each_member's_sign": {"agree": 2, "disagree": 0}, "on_each_pair's_order": {"agree": 1, "disagree": 0}}, "HSE06 against r²SCAN": {"on_each_member's_sign": {"agree": 2, "disagree": 0}, "on_each_pair's_order": {"agree": 1, "disagree": 0}, "mean_difference": 0.04, "mean_absolute_difference_as_percent_of_the_mean_size": 2.0, "mean_absolute_difference_in_changes_between_members_as_percent_of_their_mean_size": 15.7}, "PBEsol against r²SCAN": {"on_each_member's_sign": {"agree": 2, "disagree": 0}, "on_each_pair's_order": {"agree": 1, "disagree": 0}, "mean_difference": 0.455, "mean_absolute_difference_as_percent_of_the_mean_size": 12.7, "mean_absolute_difference_in_changes_between_members_as_percent_of_their_mean_size": 3.4}}}, {"quantity": "the fall in the conductivity, as a mean over directions, at 300 K with 1e20 defects per cm³, in per cent", "methods_and_checks": ["Each value is from VASP's force constants in that method, our T-matrix for one defect, and phono3py's Boltzmann equation, with our own sum over the three lowest branches. HSE06 and PBEsol take part of their force constants from r²SCAN, so the three aren't independent. Scattering by free carriers is left out, and for dopants that give them the measured added resistivity is typically four times r²SCAN's. For other impurities r²SCAN's is typically off by a factor of 1.6, either way. Both missed our pass mark of 1.5. Defects nearly always lower the conductivity, so the tally of signs says little here."], "members": [{"member": "4H-SiC", "note": "It's at 2a (0, 0, 0.1874). In r²SCAN the guest has moved 1.7 Å off the site of the C that it replaces, so it isn't a plain substitution, and is more like an interstitial beside a vacancy.", "r²SCAN": 62.4, "HSE06": 64.4, "PBEsol": 64.9}, {"member": "3C-SiC", "note": "In r²SCAN the guest has moved 1.7 Å off the site of the C that it replaces, so it isn't a plain substitution, and is more like an interstitial beside a vacancy.", "r²SCAN": 59.9, "HSE06": 62.6, "PBEsol": 62.5}], "agreement": {"margin": 1.0, "all methods": {"on_each_member's_sign": {"agree": 2, "disagree": 0}, "on_each_pair's_order": {"agree": 1, "disagree": 0}}, "HSE06 against r²SCAN": {"on_each_member's_sign": {"agree": 2, "disagree": 0}, "on_each_pair's_order": {"agree": 1, "disagree": 0}, "mean_difference": 2.35, "mean_absolute_difference_as_percent_of_the_mean_size": 3.8, "mean_absolute_difference_in_changes_between_members_as_percent_of_their_mean_size": 28.0}, "PBEsol against r²SCAN": {"on_each_member's_sign": {"agree": 2, "disagree": 0}, "on_each_pair's_order": {"agree": 1, "disagree": 0}, "mean_difference": 2.55, "mean_absolute_difference_as_percent_of_the_mean_size": 4.2, "mean_absolute_difference_in_changes_between_members_as_percent_of_their_mean_size": 4.0}}}, {"quantity": "the guest's mean stiffness against being moved alone, as a change in per cent from that of the atom that it replaces", "methods_and_checks": ["Each value is from VASP's force constants in that method, our T-matrix for one defect, and phono3py's Boltzmann equation, with our own sum over the three lowest branches. HSE06 and PBEsol take part of their force constants from r²SCAN, so the three aren't independent. Scattering by free carriers is left out, and for dopants that give them the measured added resistivity is typically four times r²SCAN's. For other impurities r²SCAN's is typically off by a factor of 1.6, either way. Both missed our pass mark of 1.5."], "members": [{"member": "4H-SiC", "note": "It's at 2a (0, 0, 0.1874). In r²SCAN the guest has moved 1.7 Å off the site of the C that it replaces, so it isn't a plain substitution, and is more like an interstitial beside a vacancy.", "r²SCAN": -57.0, "HSE06": -58.0, "PBEsol": -57.0}, {"member": "3C-SiC", "note": "In r²SCAN the guest has moved 1.7 Å off the site of the C that it replaces, so it isn't a plain substitution, and is more like an interstitial beside a vacancy.", "r²SCAN": -54.0, "HSE06": -55.0, "PBEsol": -54.0}], "agreement": {"margin": 2.0, "all methods": {"on_each_member's_sign": {"agree": 2, "disagree": 0}, "on_each_pair's_order": {"agree": 1, "disagree": 0}}, "HSE06 against r²SCAN": {"on_each_member's_sign": {"agree": 2, "disagree": 0}, "on_each_pair's_order": {"agree": 1, "disagree": 0}, "mean_difference": -1.0, "mean_absolute_difference_as_percent_of_the_mean_size": 1.8, "mean_absolute_difference_in_changes_between_members_as_percent_of_their_mean_size": 0.0}, "PBEsol against r²SCAN": {"on_each_member's_sign": {"agree": 2, "disagree": 0}, "on_each_pair's_order": {"agree": 1, "disagree": 0}, "mean_difference": 0.0, "mean_absolute_difference_as_percent_of_the_mean_size": 0.0, "mean_absolute_difference_in_changes_between_members_as_percent_of_their_mean_size": 0.0}}}]}